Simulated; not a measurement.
{"formula": "Lu3NiRh2", "space_group": "P4/mmm", "property": "electric field gradients and quadrupole couplings", "method": {"name": "r²SCAN", "program": "our DFT code", "known_error": "In our tests on 74 crystals, 83 quadrupole couplings of various elements lay typically 10% from the measured ones, and within 25% four times in five, though small ones can be far off."}, "notes": ["The gradients are for atoms at rest. Vzz is the tensor's principal value of largest size. A coupling is the size of eQVzz/h, for the isotope's tabulated quadrupole moment Q (Stone, IAEA, INDC(NDS)-0833, 2021). A site's number counts its element's sites in the structure's order.", "Spin–orbit coupling is left out, which can move the gradients at and beside Lu. In our tests it moved some heavy elements' by next to nothing, and Bi's in Bi₂Se₃ by over half.", "The gradient at Ni is less sure than the known error says. In our repeats of gradients over 0.3 × 10²¹ V/m² that passed our other checks, our DFT code's and VASP's sizes differed by over a quarter at 17 of 48 sites of Ni and 12 of 44 of Ir, against 4% of all others."], "caution": "Some of these results are doubtful; see the notes after them.", "structure": {"cell": {"a": 3.297, "c": 10.06}, "sites": [["Lu", "1a", 0, 0, 0], ["Lu", "2g", 0, 0, 0.337], ["Ni", "1d", 0.5, 0.5, 0.5], ["Rh", "2h", 0.5, 0.5, 0.1691]], "relaxed_in": "r²SCAN", "starting_structure": "a calculated one from the Alexandria database"}, "values": {"sites": {"Lu1": {"Vzz_1e21_V_per_m2": -4.53, "asymmetry": 0.0, "Vzz_axis": "along c", "isotope": "175Lu", "quadrupole_coupling_size_MHz": 382, "highest_NQR_line_MHz": 81.9}, "Lu2": {"Vzz_1e21_V_per_m2": -1.58, "asymmetry": 0.0, "Vzz_axis": "along c", "isotope": "175Lu", "quadrupole_coupling_size_MHz": 133, "highest_NQR_line_MHz": 28.5}, "Ni": {"Vzz_1e21_V_per_m2": 0.22, "asymmetry": 0.0, "isotope": "61Ni", "quadrupole_coupling_size_MHz": 0.853, "highest_NQR_line_MHz": 0.426}, "Rh": {"Vzz_1e21_V_per_m2": 1.13, "asymmetry": 0.0}}}, "ground_state": {"method": "r²SCAN", "program": "our DFT code", "energy_above_hull_meV_per_atom": 20, "magnetic_order": "none"}, "notes_on_the_results": {"notes": ["At Lu2, a coarser mesh of k-points changes the gradient by 7%.", "At Ni and Rh, a coarser mesh of k-points may change the gradient by up to a quarter, or by 0.04 × 10²¹ V/m² where it is small."]}, "run_times": {"this_property": ["Our DFT code, r²SCAN single point with electric field gradients (6 atoms, 3,528 k-points): 30 s on 16 vCPUs (Intel Xeon).", "Our DFT code, r²SCAN single point with electric field gradients (6 atoms, 1,800 k-points): 49 s on 4 vCPUs (Intel Xeon).", "Together these used 11 vCPU-minutes."]}}